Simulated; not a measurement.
{"formula": "Hf2FeCo", "space_group": "P4/mmm", "property": "electric field gradients and quadrupole couplings", "method": {"name": "r²SCAN", "program": "dft", "known_error": "In our tests on 74 crystals, none a known magnet or with a U, 83 quadrupole couplings lay typically 10% from the measured ones, but small ones can be far off, and in four salts with nearly degenerate d orbitals Fe's Mössbauer splittings were mostly 1.6 to 3 times too large."}, "notes": ["The gradients are for atoms at rest. Vzz is the tensor's principal value of largest size. A coupling is the size of eQVzz/h, for the isotope's tabulated quadrupole moment Q (Stone, IAEA, INDC(NDS)-0833, 2021).", "Spin–orbit coupling is left out, which can move the gradients at and beside Hf. In our tests it moved some heavy elements' by next to nothing, and Bi's in Bi₂Se₃ by over half.", "The gradients are those of the magnetic state, whose order, uneven filling of the orbitals or slight distortion can give a site a gradient or an asymmetry that the structure's symmetry forbids. Where it makes a site's atoms differ, the largest is given. An NQR line leaves out the hyperfine field of that order, which would split it.", "The remaining notes are on the crystal's structure and ground state.", "r²SCAN puts the magnetic metals Cr, Fe and Co too low in energy beside many of their compounds, so one that has been made can seem unstable, most of all where that element is among its competing phases.", "r²SCAN can give a metal moments that are too large, or that the real one lacks, and can choose the wrong order."], "caution": "Some of these results are doubtful; see the notes after them.", "values": {"sites": {"Hf": {"Vzz_1e21_V_per_m2": 2.75, "asymmetry": 0.77, "isotope": "177Hf", "quadrupole_coupling_size_MHz": 224, "highest_NQR_line_MHz": 45.1}, "Fe": {"Vzz_1e21_V_per_m2": -0.76, "asymmetry": 0.0}, "Co": {"Vzz_1e21_V_per_m2": 1.16, "asymmetry": 0.0, "Vzz_axis": "along c", "isotope": "59Co", "quadrupole_coupling_size_MHz": 11.8, "highest_NQR_line_MHz": 2.52}}}, "structure": {"cell": {"a": 4.459, "c": 3.154}, "sites": [["Hf", "2e", 0, 0.5, 0.5], ["Fe", "1a", 0, 0, 0], ["Co", "1c", 0.5, 0.5, 0]], "relaxed_in": "r²SCAN", "starting_structure": "a calculated one from the Alexandria database"}, "ground_state": {"method": "r²SCAN", "program": "dft", "energy_above_hull_meV_per_atom": 29, "magnetic_order": "ferromagnetic"}, "notes_on_the_results": {"notes": ["By Löwdin's projections, Co's d orbitals hold 7.80 electrons, and dxy + dx²−y² − (dxz + dyz)/2 − dz² is +0.02, with z along the axis of Vzz. These counts move charge from anions to cations, so they compare only between sites with like neighbours, and to about 0.03 electron. A positive imbalance makes Vzz more positive, but uneven p orbitals, which aren't counted, often outweigh it.", "At Hf and Fe, a coarser mesh of k-points may change the gradient by up to a quarter, or by 0.04 × 10²¹ V/m² where it is small.", "The remaining notes are on the crystal's structure and ground state.", "Another structure of this formula, one built by analogy with a form of Hf₂FeRh, in space group Fm-3m, lies 5 meV per atom below the crystal."]}, "run_times": {"this_property": ["r²SCAN single point with electric field gradients, 2 runs (4 atoms, spin-polarised): 72 s (5,832 k-points) and 2.3 min (15,552 k-points) on 16 vCPUs (Intel Xeon).", "r²SCAN single point (4 atoms, 3,456 k-points, spin-polarised): 3.5 min on 4 vCPUs (Intel Xeon).", "Together these used 70 vCPU-minutes."]}}